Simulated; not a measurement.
{"layers_of": "SiH3", "formula": "SiH3", "series": "Only the coverage changes.", "face": "C54-TiSi₂(111)", "about": "Part of a network of reactions for the thermal atomic layer deposition of TiSi2 on itself. The slab was cut from the crystal at rev-vdW-DF2's lattice (a = 4.805, b = 8.267, c = 8.541 Å), and is 6.9 Å thick, with its lowest 42% of atoms held and Si outermost. In rev-vdW-DF2 it had the lowest surface energy of 26 endings of 9 low-index faces that aren't polar, each in its smallest cell, at chemical potentials midway between those of the film's equilibria with its two neighbouring solids. In rev-vdW-DF2's tests of this slab with Cl, CO and an adatom, a finer k-mesh than the energies' moved an energy of adsorption by up to 0.01 eV (1.1%), a wider cell (where the site was the same) by 0.006 eV (0.5%), and more held layers by 0.04 eV (3.5%), where the percentages are of those energies' mean size. The film is taken to be this form of the crystal, though it may grow in another, or be amorphous.", "method": "Plane-wave PAW DFT in our DFT code. rev-vdW-DF2 made the structures and vibrations, from starts that learned potentials proposed, and r²SCAN+rVV10, optB88-vdW and RPBE are single points on those structures. optB88-vdW is close kin to rev-vdW-DF2, so their agreement shows little. RPBE has no dispersion, so it binds large fragments too weakly, to the slab and to each other. A star marks what is adsorbed. Energies are electronic, with no zero-point energy unless they say so. PET-MAD ran with D3 dispersion. The slab is Ti24Si48, with its lowest 30 atoms held, in a cell of 1.36 nm² by 25 Å, with a dipole correction. Its k-mesh is 2×2 shifted for structures and 3×3 for energies, which are extrapolated from a Gaussian smearing of 0.2 eV. Each energy had a search for lower electronic states. rev-vdW-DF2's also tested for a magnet, and the other methods have spin only where it found one. Each layer is the lowest that was found with every copy whole and touching the slab, and with no atom of the slab over about 1.8 Å from its site. It has to repeat with the cell, so an order that doesn't fit is missed. Copies may not come within bonding distance, of about 1.25 single bonds, except by metal, Si or B atoms, or as bare P. Nothing here tests a layer against breaking up, or against a compound of the film.", "known_errors": ["Against 9 binding energies of H, O and small molecules on Ru, Rh and Ir, derived from measurements, the mean absolute error was 0.33 eV (29% of the mean size) in rev-vdW-DF2, 0.49 (43%) in r²SCAN+rVV10, 0.33 (29%) in optB88-vdW and 0.29 (25%) in RPBE. In rev-vdW-DF2, all of them were too strong. RPBE's error is mostly that of NH₃ and two alkanes, which it binds too weakly or not at all. In rev-vdW-DF2, 7 differences between them of over 0.2 eV (0.61 on average) were 25% off, and 100% had the right sign. So rev-vdW-DF2 missed our pass mark (0.2 eV and 25%, with differences under 50% off and 85% right in sign). Trends between faces are barely tested. No measured case had a halogen, a precursor or a large ligand, or was on Mo or a compound.", "Against the 7 densest layers seen in vacuum on Ru and Rh, the mean absolute error was 0.10 of a layer (17% of the mean size) in rev-vdW-DF2, 0.14 (23%) in r²SCAN+rVV10, 0.10 (17%) in optB88-vdW and 0.08 (14%) in RPBE. Ours end where one more molecule binds by under 30 kT, partly at assumed temperatures, and Cl's and Br's were 56% and 31% too dense in rev-vdW-DF2, though slow sticking may limit the measured ones. Against 2 measured falls of binding with coverage on Ru, the mean absolute error was 0.18 eV (41% of the mean size) in rev-vdW-DF2, 0.15 (34%) in r²SCAN+rVV10, 0.18 (40%) in optB88-vdW and 0.07 (16%) in RPBE. So rev-vdW-DF2 met our pass mark (20% in the layers, and 0.2 eV and 50% in the falls). No measured case was of a large ligand, or on Mo or a compound.", "For 42 random fragments and faces, a search twice as long from another seed differed by 0.010 eV a copy on average over 216 counts (4% of their mean change with coverage), and 0.24 at worst, where no atom of the slab had moved by over 0.8 Å. Where one had, it was 0.037 eV a copy on average over 69 counts (11% of their mean change with coverage), and 0.23 at worst.", "In 54 random cases with no spin in the narrower cells, VASP's r²SCAN+rVV10 gave the changes in a copy's mean energy with coverage within 0.011 eV of this program's on average (2.4% of their mean size), and 0.05 eV at worst."], "search": "At each count the learned potential PET-MAD began 80 to 112 relaxations, of ordered and random arrangements and of changes to the lowest. Another learned potential also ranked the lowest, with short anneals. DFT relaxed up to 4 of each count, and a lower one may exist.", "reaction": "SiH4(g) → SiH3* + 0.5 H2(g)", "how_to_read": "A further copy's energy is the mean for those added since the row before. Structures have z from the clean slab's highest atom, and leave out H. Distances between copies leave out H. Only the last listed copy vibrates, with everything else still, and it needn't be a typical one.", "clean_face_in_rev-vdW-DF2": {"sides_Å": [[11.89, 0.0], [-3.26, 11.46]], "repeats_of_its_smallest_cell": 6, "work_function_eV": 4.68, "highest_atoms_Å": "Si 5.89 2.70 -2.36; Si -0.05 2.70 -2.36; Si 8.77 6.52 -2.36; Si 2.82 6.52 -2.36; Si 5.70 10.34 -2.36; Si -0.24 10.34 -2.36; Ti 1.99 1.18 -1.77; Ti 7.94 1.18 -1.77; Ti 4.87 5.00 -1.77; Ti -1.08 5.00 -1.77; Ti 1.80 8.82 -1.77; Ti 7.74 8.82 -1.77; Ti 4.92 0.45 -1.00; Ti 10.87 0.45 -1.00; Ti 7.80 4.27 -1.00; Ti 1.86 4.27 -1.00; Ti 4.73 8.09 -1.00; Ti -1.21 8.09 -1.00; Si 3.81 2.75 -0.64; Si 9.75 2.75 -0.64; Si 6.68 6.57 -0.64; Si 0.74 6.57 -0.64; Si 3.61 10.39 -0.64; Si -2.33 10.39 -0.64; Si 6.14 2.61 0.00; Si 0.20 2.61 0.00; Si 9.02 6.43 0.00; Si 3.07 6.43 0.00; Si 5.95 10.25 0.00; Si 0.01 10.25 0.00"}, "layers": [{"copies": 1, "per_nm²": 0.7, "each_further_copy_eV": {"rev-vdW-DF2": -0.4, "r²SCAN+rVV10": -0.43, "optB88-vdW": -0.35, "RPBE": 0.02, "range": "0.45 eV, 150% of their mean size (0.08 eV without RPBE)", "signs": "too near zero to tell"}, "in_rev-vdW-DF2": {"copies_by_their_bonds": {"H to 1 Ti; Si to 1 Si and 1 Ti": 1}, "bonds_to_the_slab_Å": {"H–Ti": "1.99", "Si–Si": "2.30", "Si–Ti": "2.87"}, "mean_bader_charge_e": -0.1, "work_function_eV": 4.53, "largest_move_of_a_slab_atom_Å": 0.35, "the_last_copy's_wavenumbers_cm-1": "66 148 300 319 437 526 748 883 1099 1695 2138 2158", "structure_Å": "Si 1.28 3.49 1.79"}}, {"copies": 4, "per_nm²": 2.9, "each_further_copy_eV": {"rev-vdW-DF2": -0.37, "r²SCAN+rVV10": -0.38, "optB88-vdW": -0.33, "RPBE": 0.16, "range": "0.54 eV, 174% of their mean size (0.05 eV without RPBE)", "signs": "differ, but only by RPBE's"}, "mean_of_all_copies_eV": {"rev-vdW-DF2": -0.38, "r²SCAN+rVV10": -0.39, "optB88-vdW": -0.33, "RPBE": 0.13}, "in_rev-vdW-DF2": {"copies_by_their_bonds": {"H to 1 Ti; Si to 1 Si and 1 Ti": 4}, "bonds_to_the_slab_Å": {"H–Ti": "2.01 to 2.14", "Si–Si": "2.30 to 2.35", "Si–Ti": "2.82 to 2.87"}, "to_the_nearest_other_copy_Å": "4.24 to 4.95", "mean_bader_charge_e": -0.18, "work_function_eV": 4.33, "largest_move_of_a_slab_atom_Å": 0.29, "the_last_copy's_wavenumbers_cm-1": "101 145 265 388 423 469 787 874 937 1855 2121 2137", "structure_Å": "Si 1.42 3.39 1.77; Si 2.86 11.20 1.54; Si 5.86 7.26 1.55; Si -0.19 7.31 1.59"}}, {"copies": 6, "per_nm²": 4.4, "each_further_copy_eV": {"rev-vdW-DF2": -0.4, "r²SCAN+rVV10": -0.37, "optB88-vdW": -0.36, "RPBE": 0.15, "range": "0.55 eV, 172% of their mean size (0.04 eV without RPBE)", "signs": "differ, but only by RPBE's"}, "mean_of_all_copies_eV": {"rev-vdW-DF2": -0.38, "r²SCAN+rVV10": -0.38, "optB88-vdW": -0.34, "RPBE": 0.13}, "in_rev-vdW-DF2": {"copies_by_their_bonds": {"H to 1 Ti; Si to 1 Si and 1 Ti": 3, "Si to 1 Si and 1 Ti": 3}, "bonds_to_the_slab_Å": {"H–Ti": "2.00 to 2.13", "Si–Si": "2.32 to 2.71", "Si–Ti": "2.77 to 2.90"}, "to_the_nearest_other_copy_Å": "3.85 to 4.83", "mean_bader_charge_e": -0.17, "work_function_eV": 4.72, "largest_move_of_a_slab_atom_Å": 0.25, "the_last_copy_is_bonded": "Si to 1 Si and 1 Ti", "the_last_copy's_wavenumbers_cm-1": "87 107 207 236 420 496 843 894 900 2045 2064 2076", "structure_Å": "Si 8.82 11.24 1.57; Si 2.59 11.37 1.62; Si 0.09 7.34 1.48; Si 8.72 3.73 1.65; Si 2.93 4.75 1.74; Si 5.62 7.63 1.62"}}, {"copies": 8, "per_nm²": 5.9, "each_further_copy_eV": {"rev-vdW-DF2": -0.05, "r²SCAN+rVV10": -0.09, "optB88-vdW": -0.04, "RPBE": 0.48, "range": "0.57 eV, 345% of their mean size (0.05 eV without RPBE)", "signs": "differ, but only by RPBE's"}, "mean_of_all_copies_eV": {"rev-vdW-DF2": -0.3, "r²SCAN+rVV10": -0.31, "optB88-vdW": -0.27, "RPBE": 0.22}, "in_rev-vdW-DF2": {"copies_by_their_bonds": {"H to 1 Ti; Si to 1 Si and 1 Ti": 5, "Si to 1 Si": 2, "Si to 1 Si and 1 Ti": 1}, "bonds_to_the_slab_Å": {"H–Ti": "1.93 to 2.01", "Si–Si": "2.30 to 2.84", "Si–Ti": "2.72 to 2.93"}, "to_the_nearest_other_copy_Å": "3.53 to 4.17", "mean_bader_charge_e": -0.14, "work_function_eV": 4.52, "largest_move_of_a_slab_atom_Å": 0.38, "the_last_copy_is_bonded": "Si to 1 Si", "the_last_copy's_wavenumbers_cm-1": "102 130 220 258 448 491 825 898 913 2114 2135 2144", "structure_Å": "Si 5.97 0.98 1.73; Si 9.07 3.55 1.48; Si -0.44 10.46 2.59; Si 0.19 7.22 1.36; Si 2.53 3.66 1.60; Si 4.18 7.19 1.82; Si 7.18 11.09 1.78; Si 8.29 6.91 2.54"}}, {"copies": 10, "per_nm²": 7.3, "mean_of_all_copies_eV": {"rev-vdW-DF2": -0.29, "r²SCAN+rVV10": -0.29, "optB88-vdW": -0.24, "RPBE": 0.28}, "in_rev-vdW-DF2": {"copies_by_their_bonds": {"H to 1 Ti; Si to 1 Si and 1 Ti": 5, "Si to 1 Si": 4, "H to 1 Ti (×2); Si to 3 Si and 3 Ti": 1}, "bonds_to_the_slab_Å": {"H–Ti": "1.82 to 1.99", "Si–Si": "2.28 to 2.84", "Si–Ti": "2.57 to 3.09"}, "to_the_nearest_other_copy_Å": "3.55 to 3.86", "mean_bader_charge_e": -0.15, "work_function_eV": 4.49, "largest_move_of_a_slab_atom_Å": 1.71, "the_last_copy_is_bonded": "H to 1 Ti (×2); Si to 3 Si and 3 Ti", "the_last_copy's_wavenumbers_cm-1": "190 247 267 480 576 653 674 1047 1247 1418 1446 2058", "structure_Å": "Si 7.94 7.89 2.85; Si -0.39 3.03 2.47; Si 10.26 -0.21 1.68; Si 0.36 7.38 1.35; Si 3.04 10.99 1.37; Si 4.33 7.11 1.74; Si 3.03 3.36 1.41; Si -0.52 10.80 2.56; Si 6.47 2.89 2.55; Si 9.31 5.63 0.42"}}, {"copies": 12, "per_nm²": 8.8, "mean_of_all_copies_eV": {"rev-vdW-DF2": -0.3, "r²SCAN+rVV10": -0.26, "optB88-vdW": -0.23, "RPBE": 0.3}, "in_rev-vdW-DF2": {"copies_by_their_bonds": {"Si to 1 Si": 6, "H to 1 Ti; Si to 2 Si and 2 Ti": 6}, "bonds_to_the_slab_Å": {"H–Ti": "1.82", "Si–Si": "2.38 to 2.71", "Si–Ti": "2.58 to 2.73"}, "to_the_nearest_other_copy_Å": "3.31", "mean_bader_charge_e": -0.17, "work_function_eV": 4.68, "largest_move_of_a_slab_atom_Å": 1.48, "the_last_copy_is_bonded": "Si to 1 Si", "the_last_copy's_wavenumbers_cm-1": "91 127 223 274 492 505 826 896 909 2136 2153 2157", "structure_Å": "Si 0.44 9.04 2.85; Si 6.39 9.04 2.85; Si 0.00 4.47 0.72; Si 9.01 0.65 0.72; Si 5.94 4.47 0.72; Si 3.07 0.65 0.72; Si 6.58 1.40 2.84; Si 8.82 8.29 0.72; Si 9.46 5.21 2.85; Si 0.63 1.39 2.85; Si 2.87 8.29 0.72; Si 3.51 5.23 2.84"}}], "denser_layers": "With 13 copies DFT's relaxations left no such layer: a copy broke up (6 starts). So the last row is where the search ended, and a real layer may saturate before or after it.", "unevenness": "In rev-vdW-DF2 these counts lie above patches of a thinner and a denser layer: 8 (0.33 eV a cell), 10 (0.29 eV a cell). Either the copies gather into islands, or the denser layer rebuilds the face, or the cell or the search missed a lower arrangement.", "lower_structures": ["In rev-vdW-DF2, with 12 in the cell, a start in which a copy broke up ended 0.69 eV a cell lower, so that layer is at best metastable."], "whether_the_methods_agree_on_further_copies": {"margin_eV": 0.05, "on_each_member's_sign": {"agree": 0, "disagree": 3, "too_close_to_tell": 1}, "on_each_pair's_order": {"agree": 3, "disagree": 0, "too_close_to_tell": 3}}, "doubts": ["Some of these results are doubtful; see the notes after them."], "notes_on_the_results": {"doubts": ["With 10, 12 in the cell, atoms of the slab move by up to 1.7 Å, which the listed structures don't show. So those energies include a lifting of atoms or a rebuilding of the face, which wasn't searched for itself. They can lie several eV a cell above the lowest, so no further copy's energy is listed between such a row and the next."]}, "run_times": ["a search for a fragment's layers with the learned potential PET-MAD (144 atoms): 3,074 s on 16 vCPUs (AMD EPYC).", "anneals by molecular dynamics, and relaxations with a learned potential, and not DFT, 7 runs (76 to 124 atoms): 99 to 155 s each on one shared H100.", "relaxations with a learned potential, and not DFT, 7 runs (76 to 124 atoms): 1 to 5 s each on one shared H100.", "rev-vdW-DF2 relaxation of a slab in our DFT code, 30 runs (72 to 124 atoms): 25 to 670 s each on 16 vCPUs (AMD EPYC, Intel Xeon).", "rev-vdW-DF2 single point on a slab in our DFT code, with a search for lower electronic states, 8 runs (72 to 120 atoms): 14 to 348 s each on 16 vCPUs (AMD EPYC).", "r²SCAN+rVV10 single point on a slab in our DFT code, with a search for lower electronic states, 7 runs (72 to 120 atoms): 85 to 202 s each on 16 vCPUs (AMD EPYC).", "optB88-vdW single point on a slab in our DFT code, with a search for lower electronic states, 7 runs (72 to 120 atoms): 27 to 60 s each on 16 vCPUs (AMD EPYC).", "RPBE single point on a slab in our DFT code, with a search for lower electronic states, 7 runs (72 to 120 atoms): 19 to 46 s each on 16 vCPUs (AMD EPYC).", "rev-vdW-DF2 force constants of an adsorbate by finite differences in our DFT code, 6 runs (76 to 120 atoms): 318 to 439 s each on 16 vCPUs (AMD EPYC)."]}